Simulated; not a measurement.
{"formula": "Nd4MgRu", "space_group": "F-43m", "property": "optical response and colour of a metal", "method": {"name": "r²SCAN", "program": "our DFT code", "known_error": "In our tests on 21 metals, its reflectance near 633 nm missed the measured one by 4 percentage points in the median, but by 19 to 28 in copper, TiN and AuAl₂, and in an earlier test by 38 in VN."}, "notes": ["The spectrum is that of independent particles, without local fields or spin–orbit coupling. The free electrons' damping isn't calculated, but taken as 0.1 eV. The transitions between bands are smeared by 0.1 eV, and their lifetimes, which would smooth peaks and dips, are left out.", "A reflectance is a flat surface's at normal incidence, and the colour is that of its mirror reflection in daylight. They and ε are means over polarisations. The film is free-standing and has that mean ε, and the sunlight is AM1.5G. The sphere is far smaller than the wavelength, and a value for a range is a mean over photon energy. The dip is the lowest clear local minimum from 390 to 750 nm, and its place is only rough.", "The 4f electrons of Nd are held in the core, so every transition from or to them is missing.", "The lowest plasmon is taken as the first energy at which ε₁ rises through zero with an ε₂ under 2, or under 5 if that zero is sharp. The strongest peak of energy loss can lie far higher. Over 8 eV ε₁ often grazes zero, so the plasmon can be many eV wide, and another zero could have counted. Its energy hasn't been tested against measurement.", "The remaining notes are on the crystal's structure and ground state.", "Nd is calculated as trivalent, with its 4f electrons held in the core, so their moment and levels are left out. Its PAW file is pslibrary's, regenerated with an added f projector that was set by agreement with VASP."], "structure": {"cell": {"a": 14.105}, "sites": [["Nd", "16e", 0.0938, 0.0938, 0.0938], ["Nd", "24f", 0.3117, 0, 0], ["Nd", "24g", 0.5616, 0.25, 0.25], ["Mg", "16e", 0.328, 0.328, 0.328], ["Ru", "16e", 0.8873, 0.8873, 0.8873]], "relaxed_in": "r²SCAN", "starting_structure": "a calculated one from the Materials Project"}, "values": {"unscreened_plasma_energy_of_free_electrons_eV": 1.29, "lowest_plasmon_eV": 11.42, "interband_onset_eV": null, "reflectance_percent": {"450 nm": 60, "550 nm": 58, "633 nm": 57, "650 nm": 57}, "permittivity_at_633_nm": {"ε1": -1.9, "ε2": 22}, "dip_in_reflectance": {"wavelength_nm": 620, "reflectance_percent": 56}, "interband_ε2": {"0.5 eV": 90, "0.75 eV": 62, "1 eV": 51, "1.25 eV": 36, "1.5 eV": 26, "2 eV": 22, "3 eV": 14, "5 eV": 4.0}, "plasmonic_quality_−ε1/ε2_at_633_nm": 0.09, "colour_CIELAB": {"L*": 81, "a*": -1, "b*": -2, "C*": 2}, "sunlight_absorbed_by_an_opaque_piece_percent": 38, "daylight_through_a_10_nm_film_percent": 19, "absorption_of_a_small_sphere_in_water_um2_per_um3": {"400 to 700 nm": 14, "700 to 1350 nm": 4.7}, "mean_interband_ε2_from_800_to_2500_nm": 51}, "ground_state": {"method": "r²SCAN", "program": "our DFT code", "energy_above_hull_meV_per_atom": 0, "magnetic_order_without_4f_moments": "none"}, "notes_on_the_results": {"notes": ["The mean ε₁ first rises through zero at 0.76 eV, but with an ε₂ of 62 that is too damped to count as a plasmon. The lowest zero that is sharp, or has little loss, is the plasmon at 11.42 eV.", "The mean ε₂ of the transitions between bands is already over 1 at 0.3 eV, the lowest energy that is looked at, so no onset is given. A clear window, in which it stays under 1 just above the plasmon, is looked for only where the plasmon lies under 5 eV.", "The absorption of a small sphere of it in water has no strong, clear peak between 0.5 and 5 eV, but rises to 133 μm² per μm³ by 5 eV. The sphere's plasmon needs ε₁ near −3.5 and a small ε₂."]}, "run_times": {"this_property": ["Our DFT code, r²SCAN single point with independent-particle optics (24 atoms, 5×5×5 k-mesh, 289 empty bands, k·p interpolation between the k-points): 27 min on 16 vCPUs (AMD EPYC)."]}}